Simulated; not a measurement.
{"formula": "Y6CuZn5", "space_group": "Immm", "property": "Bader charges", "method": {"name": "r²SCAN, with Bader's analysis of the density", "program": "our DFT code", "known_error": "In our tests on over 100 crystals, our DFT code's and VASP's mean charges of an element differed by 0.01 e in the median, and by about 0.3 e at most, in perchlorates, where our DFT code's match a calculation with all the electrons."}, "notes": ["Sites are numbered by element in the order of the structure's list, and are given only where an element's atoms differ by 0.05 e or more.", "A Bader charge is not an oxidation state: in a salt it's usually smaller, and in an alloy it also counts how the atoms share the space.", "Our own script averages the atoms' charges, and gives any maximum of the density on a bond between two like atoms of a non-metal or metalloid to those atoms.", "Electrons between the atoms, as in an electride, count as an atom's unless the density has a maximum there."], "values": {"mean_charges_e": {"Y": 1.5, "Cu": -1.6, "Zn": -1.47}, "charges_of_unlike_sites_e": {"Zn1": -1.51, "Zn2": -1.5, "Zn3": -1.43}, "mean_basin_volumes_Å3": {"Y": 17.4, "Cu": 26.8, "Zn": 27.4}}, "structure": {"cell": {"a": 5.017, "b": 7.097, "c": 15.06}, "sites": [["Y", "4g", 0, 0.2453, 0], ["Y", "8l", 0, 0.2526, 0.3353], ["Cu", "2b", 0, 0.5, 0.5], ["Zn", "2c", 0.5, 0.5, 0], ["Zn", "4i", 0, 0, 0.1703], ["Zn", "4j", 0.5, 0, 0.3323]], "relaxed_in": "r²SCAN", "starting_structure": "a calculated one from the Alexandria database"}, "ground_state": {"method": "r²SCAN", "program": "our DFT code", "energy_above_hull_meV_per_atom": 7, "magnetic_order": "none"}, "run_times": {"this_property": ["Our DFT code, r²SCAN single point with Bader charges (12 atoms, 320 k-points): 43 s on 4 vCPUs (AMD EPYC)."]}}